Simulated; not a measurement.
{"formula": "Ca2Au5Sn", "space_group": "I4mm", "property": "Bader charges", "method": {"name": "r²SCAN, with Bader's analysis of the density", "program": "our DFT code", "known_error": "In our tests on over 100 crystals, our DFT code's and VASP's mean charges of an element differed by 0.01 e in the median, and by about 0.3 e at most, in perchlorates, where our DFT code's match a calculation with all the electrons."}, "notes": ["Sites are numbered by element in the order of the structure's list, and are given only where an element's atoms differ by 0.05 e or more.", "A Bader charge is not an oxidation state: in a salt it's usually smaller, and in an alloy it also counts how the atoms share the space.", "Our own script averages the atoms' charges, and gives any maximum of the density on a bond between two like atoms of a non-metal or metalloid to those atoms.", "Electrons between the atoms, as in an electride, count as an atom's unless the density has a maximum there.", "The values leave out spin–orbit coupling."], "caution": "The crystal's structure or ground state is in some doubt; see the notes after the results.", "structure": {"cell": {"a": 6.634, "c": 8.2}, "sites": [["Ca", "4b", 0, 0.5, 0], ["Au", "2a", 0, 0, -0.0027], ["Au", "8c", 0.2141, 0.2141, 0.7458], ["Sn", "2a", 0, 0, 0.3298]], "relaxed_in": "r²SCAN", "starting_structure": "a calculated one from the Alexandria database"}, "values": {"mean_charges_e": {"Ca": 1.47, "Au": -0.69, "Sn": 0.54}, "charges_of_unlike_sites_e": {"Au1": -0.51, "Au2": -0.74}, "mean_basin_volumes_Å3": {"Ca": 13.6, "Au": 26.0, "Sn": 23.2}}, "ground_state": {"method": "r²SCAN", "program": "our DFT code", "energy_above_hull_meV_per_atom": 120, "magnetic_order": "none"}, "notes_on_the_results": {"notes": ["The remaining notes are on the crystal's structure and ground state.", "The crystal's relaxation moved far from the starting structure."]}, "run_times": {"this_property": ["Our DFT code, r²SCAN single point with Bader charges (8 atoms, 8×8×8 k-mesh): 41 s on 4 vCPUs (Intel Xeon)."]}}